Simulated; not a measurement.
{"formula": "CoFeS2", "space_group": "Aem2", "property": "orbital make-up of the electronic states", "method": {"name": "r²SCAN+rVV10, with Löwdin's projections of the states", "program": "our DFT code", "known_error": "In our tests on 61 crystals, our DFT code and VASP agreed within 0.05 eV on a centre and 1 point on a share nine times in ten, but another choice of orbitals often changes a share by 10 to 60% of itself, and typically moves a centre by 0.1 eV, or by 0.3 for an early metal's d and 0.7 for a metal's p."}, "notes": ["Our DFT code projects the states on free atoms' orbitals, made orthogonal by Löwdin's method, and our own script averages over energy, so counts and shares are approximate.", "A shell's centre is the mean energy of the middle 80% of its filled states, over all its element's atoms, and its marks are the means around their 10% and 90% points. Its count includes its share of the bonds, so a formally empty shell has one too.", "Energies are from the valence-band top, and states are counted down to −12 eV, or −17 for S 3p. A shell may have gaps between its marks, so its centre is a mean and needn't be a level. Weight in a distant band can pull a mark far out, and the centre too.", "The shares of the highest filled and the lowest empty state are means over any states that are degenerate with them. Those within 0.3 eV can differ, since a flatter band nearby can outweigh that state.", "The rest of the states lies in shells that aren't named, such as most elements' outer s, or in no orbital, as between the atoms. Most metals' empty p shells aren't projected on, so their neighbours' counts and shares take in part of that weight.", "The remaining notes are on the crystal's structure and ground state.", "r²SCAN's large moments can open a gap in a chalcogenide or pnictide of Fe, Co or Ni that is really a metal, as FeSe is, though a real gap may also be over twice as wide.", "r²SCAN+rVV10 can choose the wrong magnetic order, or give one to a crystal that really has none."], "values": {"filled_shells": {"Co 3d": {"electrons_per_atom": 7.6, "centre_eV": -2.23, "lower_mark_eV": -4.7, "upper_mark_eV": -0.4}, "Fe 3d": {"electrons_per_atom": 6.5, "centre_eV": -3.3, "lower_mark_eV": -5.4, "upper_mark_eV": -0.8}, "S 3p": {"electrons_per_atom": 4.7, "centre_eV": -4.03, "lower_mark_eV": -5.9, "upper_mark_eV": -1.1}}, "shares_within_0.3_eV_of_the_valence_band_top_percent": {"Co 3d": 48, "S 3p": 24, "Fe 3d": 23, "the rest": 5}, "shares_within_0.3_eV_of_the_conduction_band_bottom_percent": {"Co 3d": 42, "Fe 3d": 40, "S 3p": 13, "the rest": 6}, "shares_of_the_highest_filled_state_percent": {"Co 3d": 65, "S 3p": 24, "Fe 3d": 9, "the rest": 2}, "shares_of_the_lowest_empty_state_percent": {"Co 3d": 47, "Fe 3d": 30, "S 3p": 16, "the rest": 6}}, "structure": {"cell": {"a": 3.65, "b": 7.683, "c": 10.077}, "sites": [["Co", "4a", 0, 0, 0], ["Fe", "4c", 0.4898, 0.25, 0.0198], ["S", "4b", 0.5, 0, 0.1389], ["S", "4c", 0.017, 0.25, 0.3834]], "relaxed_in": "r²SCAN+rVV10", "starting_structure": "a calculated one from the Alexandria database"}, "ground_state": {"method": "r²SCAN+rVV10", "program": "our DFT code", "energy_above_hull_meV_per_atom": 65, "magnetic_order": "antiferromagnetic"}, "notes_on_the_results": {"notes": ["The remaining notes are on the crystal's structure and ground state.", "The crystal's relaxation began in space group P-4m2 with 4 atoms in the primitive cell, and didn't keep that symmetry."]}, "run_times": {"this_property": ["Our DFT code, r²SCAN+rVV10 single point with density of states (16 atoms, 100 k-points, 648-point k-mesh for the density of states, spin-polarised): 64 s on 16 vCPUs (AMD EPYC)."]}}